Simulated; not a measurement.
{"formula": "Cs3Y2(NH2)9", "space_group": "R-3c", "property": "surface energy and band edges", "of": {"face": "(1 1 -2 0)", "termination": "2 H, with 2 H at 0.56 Å and 2 Cs at 0.76 Å beneath it as cut"}, "method": {"name": "r²SCAN on a slab, with HSE06 for the band edges that are marked so", "program": "dft", "known_error": "In our tests on ten faces, ionisation energies were on average 0.4 eV off in HSE06 and 0.8 in r²SCAN, and up to 1.1 and 1.7 too low (MgO), and seven faces' affinities 0.3 and 0.4 eV off on average, and up to 0.9 and 1.2; the surface energy is untested."}, "notes": ["The cut breaks 6.3 Cs–N (3.34 to 3.47 Å) bonds per nm², besides 12.5 Cs–N (3.63 to 3.85 Å) contacts, for the two new faces together.", "The slab is bare and stoichiometric. A learned potential (PET-OMat) chose its cut and starting positions, from which r²SCAN relaxed it, with its middle held. A reconstruction may have been missed.", "The remaining notes are on the crystal's structure and ground state.", "The gap in r²SCAN is typically 20 to 30% too narrow, by our tests."], "caution": "Some of these results are doubtful; see the notes after them.", "values": {"surface_energy_J_per_m2": 0.11, "ionisation_energy_eV": 3.79, "electron_affinity_eV": 0.44, "ionisation_energy_hse06_eV": 4.39, "electron_affinity_hse06_eV": 0.24, "tensile_surface_stress_averaged_over_directions_N_per_m": 0.2, "outer_atoms_move_out_from_slab_middle_A": {"H": 0.01}}, "structure": {"cell": {"a": 12.232, "c": 18.064}, "sites": [["Cs", "18e", 0.3586, 0, 0.25], ["Y", "12c", 0, 0, 0.1537], ["N", "18e", 0.8564, 0, 0.25], ["N", "36f", 0.0068, 0.163, 0.4152], ["H", "36f", -0.0051, 0.2388, 0.4088], ["H", "36f", 0.0495, 0.1748, 0.4653], ["H", "36f", 0.0732, 0.2319, 0.7604]], "relaxed_in": "r²SCAN", "starting_structure": "a calculated one from the Materials Project", "slab": {"atoms": 192, "thickness_A": 18.3, "surface_cell": {"a": 9.28, "b": 13.96, "gamma": 79.9}}}, "ground_state": {"method": "r²SCAN", "program": "dft", "energy_above_hull_meV_per_atom": 0, "magnetic_order": "none"}, "notes_on_the_results": {"notes": ["The face is weakly bound and r²SCAN lacks long-range dispersion forces, so its surface energy may be too low."]}, "run_times": {"this_property": ["The learned potential PET-OMat, first guess at the structure, which DFT may not use (64 atoms): 12 s on 4 vCPUs (AMD EPYC).", "The learned potential PET-OMat, screening and relaxations of candidate slabs, 4 runs: from 5.9 min (at most 128 atoms, 1 face) to 27 min (at most 200 atoms, 6 faces) on 16 vCPUs (AMD EPYC), summing to 57 min.", "r²SCAN relaxation in a fixed cell, 8 runs (4 k-points, cell with vacuum): from 60 s (128 atoms, 10 steps) to 2.1 min (192 atoms, 10 steps) on 16 vCPUs (AMD EPYC), summing to 11 min.", "r²SCAN single point, 12 runs: from 8 s (64 atoms, 3×3×3 k-mesh) to 67 s (192 atoms, 9 k-points, cell with vacuum) on 16 vCPUs (AMD EPYC), summing to 7.2 min.", "r²SCAN single point with band energies, 5 runs: from 8 s (64 atoms, 3×3×3 k-mesh, bands at 1 k-point) to 2.2 min (192 atoms, 9 k-points, bands at 14 k-points, cell with vacuum) on 16 vCPUs (AMD EPYC), summing to 7.7 min.", "r²SCAN single point with band energies (64 atoms, 9 k-points, bands at 1 k-point): 14 s on 4 vCPUs (AMD EPYC).", "HSE06 single point, 2 runs: 19 s (64 atoms, 9 k-points) and 85 s (128 atoms, 2 k-points, cell with vacuum) on 16 vCPUs (AMD EPYC).", "Together these used 23 vCPU-hours.", "These runs were for 4 cuts of its faces together."]}}